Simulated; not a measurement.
{"material": "bilayer PdPS", "family": "van der Waals bilayers", "design": {"layer": "PdPS"}, "joint": "bilayer PdPS", "method": "Two layers in vacuum, at 0 K, with their atoms and lattice relaxed in r²SCAN+rVV10 (PAW, 500 eV, and 700 eV for the lattice). They are also pressed up to 1.2 Å closer and relaxed again, and the lower minimum is kept. Stiffnesses are those between the layers' centres of mass, with each plane of atoms free to move as a whole, and that for shear is the mean of two directions. The parted layers keep the joint's lattice. Where a crystal has two unlike gaps that alternate, only one is calculated. Band gaps are found on a k-mesh, where any spin–orbit shift is r²SCAN's, and any shift to HSE06 is interpolated from a mesh that may be coarser. Energies and forces have no spin–orbit coupling or dipole correction. No other stacking, magnetic order or charge-density wave is sought.", "check_against_measurements": {"summary": "Against the shear modes of few-layer graphene, hBN and 18 stacks of chalcogenides, measured by Raman scattering or pump and probe, the mean shear stiffness was 38% off in a change between two of them, and it met the check's bar only without Bi₂Te₃ (Zhao et al., 2014), which had been set aside beforehand. It was too low in every case, and by 26 to 62% in the tellurides, among them MnBi₂Te₄ (Bartram et al., 2022), the only magnet or ternary, and one crystal's softer direction was threefold off (Froehlicher et al., 2017). Against breathing modes the normal stiffness was too low in 17 of 20 crystals, and most of its error is from Bi₂Te₃ and MnBi₂Te₄, whose measurements others contradict. The gap was 0.15 Å wider on average than 26 bulk crystals' (Crystallography Open Database), or 0.08 Å without the four whose outermost atoms are pnictogens. The work of separation missed its bar, and at 0.19 J/m² off in a change did no better than predicting none.", "properties": {"shear stiffness": {"bar": "met", "least_change_taken_as_resolved": "40%"}, "normal stiffness": {"bar": "missed, with an error in a change of 76% on all 20 crystals, against a bar of 28%, and 104% for predicting no change", "least_change_taken_as_resolved": "80%"}, "gap between the layers": {"bar": "missed, with an error in a change of 0.33 Å, against a bar of 0.15, and 0.64 for predicting no change", "least_change_taken_as_resolved": "0.35 Å"}}, "failed": {"work of separation": "an error in a change of 0.19 J/m², against a bar of 0.10 and 0.19 for predicting no change"}}, "start": "The layers began as they lie in a library's structure of the crystal, which a learned potential had relaxed. Their gap began at 3.04 Å. Once relaxed, they were pressed 0.8 Å closer and relaxed again, which led to the same energy, within 0.002 J/m².", "spins": "The calculation has no spin polarisation.", "k_mesh": [10, 10], "values": {"normal_stiffness_GPa_per_nm": 81.6, "breathing_mode_per_cm": 36.2, "breathing_mode_share_of_rigid_motion": 0.99, "shear_stiffness_GPa_per_nm": 14.9, "shear_modes_per_cm": [13.2, 17.5], "gap_between_outermost_nuclei_angstrom": 2.601, "nearest_atoms": "Pd–S", "nearest_distance_angstrom": 3.26, "work_of_separation_J_per_m2": 0.453, "rigid_pull_angstrom_and_J_per_m2": [[-0.361, 0.1013], [-0.181, 0.0205], [-0.001, 0.0], [0.179, 0.0134], [0.359, 0.0446], [0.539, 0.0839], [0.719, 0.1253], [0.899, 0.1654], [1.079, 0.2026]], "one_layer_as_it_lies_in_the_joint": {"method": "HSE06 plus r²SCAN's spin–orbit shift", "band_gap_eV": 2.19}, "bilayer": {"method": "HSE06 plus r²SCAN's spin–orbit shift", "band_gap_eV": 2.01}}, "structure_before_relaxing": {"lattice_angstrom": [[5.7345, 0.0, 0.0], [0.0, 5.7521, 0.0], [0.0, 0.0, 25.92]], "symbols": ["P", "P", "Pd", "Pd", "S", "Pd", "Pd", "S", "S", "P", "P", "S", "P", "P", "Pd", "Pd", "S", "S", "Pd", "Pd", "S", "P", "P", "S"], "positions_angstrom": [[3.616, 1.296, 8.284], [3.616, 1.58, 10.515], [4.279, 4.88, 7.879], [1.456, 2.004, 7.879], [4.957, 2.663, 7.358], [1.456, 0.872, 10.92], [4.279, 3.748, 10.92], [4.957, 0.213, 11.44], [0.777, 5.539, 7.358], [2.119, 4.172, 8.284], [2.119, 4.456, 10.515], [0.777, 3.089, 11.44], [4.986, 4.456, 15.405], [4.986, 4.172, 17.636], [1.411, 3.748, 15.0], [4.323, 0.872, 15.0], [3.644, 3.089, 14.48], [3.644, 5.539, 18.562], [4.323, 2.004, 18.041], [1.411, 4.88, 18.041], [2.09, 0.213, 14.48], [0.749, 1.58, 15.405], [0.749, 1.296, 17.636], [2.09, 2.663, 18.562]], "layer": [0, 0, 0, 0, 0, 0, 0, 0, 0, 0, 0, 0, 1, 1, 1, 1, 1, 1, 1, 1, 1, 1, 1, 1]}, "structure": {"lattice_angstrom": [[5.6721, 0.0, 0.0], [0.0, 5.6976, 0.0], [0.0, 0.0, 25.92]], "symbols": ["P", "P", "Pd", "Pd", "S", "Pd", "Pd", "S", "S", "P", "P", "S", "P", "P", "Pd", "Pd", "S", "S", "Pd", "Pd", "S", "P", "P", "S"], "positions_angstrom": [[3.58, 1.249, 8.506], [3.578, 1.601, 10.694], [4.248, 4.789, 8.125], [1.424, 1.941, 8.125], [4.9, 2.591, 7.548], [1.437, 0.904, 11.128], [4.235, 3.753, 11.128], [4.897, 0.26, 11.66], [0.773, 5.44, 7.548], [2.092, 4.098, 8.506], [2.095, 4.45, 10.694], [0.775, 3.109, 11.66], [4.931, 4.45, 15.227], [4.928, 4.098, 17.415], [1.399, 3.753, 14.793], [4.273, 0.904, 14.793], [3.611, 3.109, 14.261], [3.609, 5.44, 18.373], [4.261, 1.941, 17.796], [1.412, 4.789, 17.796], [2.061, 0.26, 14.261], [0.741, 1.601, 15.227], [0.744, 1.249, 17.415], [2.064, 2.591, 18.373]], "layer": [0, 0, 0, 0, 0, 0, 0, 0, 0, 0, 0, 0, 1, 1, 1, 1, 1, 1, 1, 1, 1, 1, 1, 1]}, "run_times": ["r²SCAN+rVV10 relaxation of the lattice in the DFT code, 2 runs (24 atoms): 655 to 829 s each on 16 vCPUs (Intel Xeon).", "r²SCAN+rVV10 relaxation, 3 runs (12 to 24 atoms): 91 to 287 s each on 16 vCPUs (AMD EPYC, Intel Xeon).", "r²SCAN+rVV10 single points, 13 runs (24 atoms): 71 to 513 s each on 16 vCPUs (AMD EPYC, Intel Xeon).", "r²SCAN+rVV10 band edges, 4 runs (12 to 24 atoms): 11 to 43 s each on 16 vCPUs (Intel Xeon).", "r²SCAN spin–orbit band edges (12 atoms): 105 s on 16 vCPUs (Intel Xeon).", "HSE06 band edges, 2 runs (12 to 24 atoms): 87 to 313 s each on 16 vCPUs (Intel Xeon).", "r²SCAN spin–orbit band edges (24 atoms): 93 s on 60 vCPUs (AMD EPYC)."]}